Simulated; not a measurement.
{"formula": "NbMnAs2", "space_group": "Pnma", "property": "Bader charges", "method": {"name": "r²SCAN, with Bader's analysis of the density", "program": "our DFT code", "known_error": "In our tests on over 100 crystals, our DFT code's and VASP's mean charges of an element differed by 0.01 e in the median, and by about 0.3 e at most, in perchlorates, where our DFT code's match a calculation with all the electrons."}, "notes": ["Sites are numbered by element in the order of the structure's list, and are given only where an element's atoms differ by 0.05 e or more.", "A Bader charge is not an oxidation state: in a salt it's usually smaller, and in an alloy it also counts how the atoms share the space.", "Our own script averages the atoms' charges, and gives any maximum of the density on a bond between two like atoms of a non-metal or metalloid to those atoms.", "Electrons between the atoms, as in an electride, count as an atom's unless the density has a maximum there.", "The remaining notes are on the crystal's structure and ground state.", "r²SCAN can give a metal moments that are too large, or that the real one lacks, and can choose the wrong order."], "structure": {"cell": {"a": 5.952, "b": 3.526, "c": 12.722}, "sites": [["Nb", "4c", -0.0099, 0.25, 0.1689], ["Mn", "4c", 0.0125, 0.25, 0.4083], ["As", "4c", 0.1764, 0.25, 0.6976], ["As", "4c", 0.1996, 0.25, 0.9627]], "relaxed_in": "r²SCAN", "starting_structure": "a calculated one from the Alexandria database"}, "values": {"mean_charges_e": {"Nb": 1.22, "Mn": 0.69, "As": -0.95}, "charges_of_unlike_sites_e": {"As1": -1.0, "As2": -0.91}, "mean_basin_volumes_Å3": {"Nb": 14.3, "Mn": 11.7, "As": 20.3}}, "ground_state": {"method": "r²SCAN", "program": "our DFT code", "energy_above_hull_meV_per_atom": 62, "magnetic_order": "antiferromagnetic"}, "run_times": {"this_property": ["Our DFT code, r²SCAN single point with Bader charges (16 atoms, 336 k-points, spin-polarised): 70 s on 16 vCPUs (AMD EPYC)."]}}